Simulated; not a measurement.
{"formula": "RbGaAs2O7", "space_group": "P-1", "property": "electric field gradients and quadrupole couplings", "method": {"name": "r²SCAN", "program": "dft", "known_error": "In our tests on 74 crystals, 83 quadrupole couplings of various elements lay typically 10% from the measured ones, and within 25% four times in five, though small ones can be far off."}, "notes": ["The gradients are for atoms at rest. Vzz is the tensor's principal value of largest size. A coupling is the size of eQVzz/h, for the isotope's tabulated quadrupole moment Q (Stone, IAEA, INDC(NDS)-0833, 2021). A site's number counts its element's sites in the structure's order.", "The remaining notes are on the crystal's structure and ground state.", "The gap in r²SCAN is typically 20 to 30% too narrow, by our tests."], "caution": "Some of these results are doubtful; see the notes after them.", "structure": {"cell": {"a": 6.347, "b": 6.434, "c": 8.316, "alpha": 96.31, "beta": 103.6, "gamma": 103.48}, "sites": [["Rb", "1a", 0, 0, 0], ["Rb", "1b", 0, 0, 0.5], ["Ga", "2i", 0.3764, 0.6868, 0.2268], ["As", "2i", 0.1761, 0.4698, 0.8123], ["As", "2i", 0.489, 0.2433, 0.3351], ["O", "2i", 0.0879, 0.6826, 0.2744], ["O", "2i", 0.218, 0.6481, 0.9842], ["O", "2i", 0.2298, 0.6255, 0.6551], ["O", "2i", 0.321, 0.3739, 0.2241], ["O", "2i", 0.3318, 0.2918, 0.8222], ["O", "2i", 0.4294, 0.9974, 0.2216], ["O", "2i", 0.4609, 0.2447, 0.529]], "relaxed_in": "r²SCAN", "starting_structure": "a guess, made by putting other elements into another crystal's structure, and relaxing or resizing it with learned potentials"}, "values": {"sites": {"Rb1": {"Vzz_1e21_V_per_m2": 8.34, "asymmetry": 0.44, "isotope": "87Rb", "quadrupole_coupling_size_MHz": 26.9, "highest_NQR_line_MHz": 13.9}, "Rb2": {"Vzz_1e21_V_per_m2": 7.66, "asymmetry": 0.31, "isotope": "87Rb", "quadrupole_coupling_size_MHz": 24.7, "highest_NQR_line_MHz": 12.6}, "Ga": {"Vzz_1e21_V_per_m2": 2.59, "asymmetry": 0.19, "isotope": "69Ga", "quadrupole_coupling_size_MHz": 10.7, "highest_NQR_line_MHz": 5.39}, "As1": {"Vzz_1e21_V_per_m2": 12.2, "asymmetry": 0.23, "Vzz_axis": "towards a neighbouring O", "isotope": "75As", "quadrupole_coupling_size_MHz": 91.4, "highest_NQR_line_MHz": 46.1}, "As2": {"Vzz_1e21_V_per_m2": 10.6, "asymmetry": 0.01, "Vzz_axis": "towards a neighbouring O", "isotope": "75As", "quadrupole_coupling_size_MHz": 79.8, "highest_NQR_line_MHz": 39.9}, "O1": {"Vzz_1e21_V_per_m2": 14.3, "asymmetry": 0.23, "isotope": "17O", "quadrupole_coupling_size_MHz": 8.87, "highest_NQR_line_MHz": 2.63}, "O2": {"Vzz_1e21_V_per_m2": 14.8, "asymmetry": 0.28, "isotope": "17O", "quadrupole_coupling_size_MHz": 9.16, "highest_NQR_line_MHz": 2.7}, "O3": {"Vzz_1e21_V_per_m2": 13.5, "asymmetry": 0.84, "isotope": "17O", "quadrupole_coupling_size_MHz": 8.36, "highest_NQR_line_MHz": 2.27}, "O4": {"Vzz_1e21_V_per_m2": 13.7, "asymmetry": 0.39, "isotope": "17O", "quadrupole_coupling_size_MHz": 8.48, "highest_NQR_line_MHz": 2.47}, "O5": {"Vzz_1e21_V_per_m2": 14.0, "asymmetry": 0.38, "isotope": "17O", "quadrupole_coupling_size_MHz": 8.65, "highest_NQR_line_MHz": 2.53}, "O6": {"Vzz_1e21_V_per_m2": 15.0, "asymmetry": 0.07, "isotope": "17O", "quadrupole_coupling_size_MHz": 9.25, "highest_NQR_line_MHz": 2.77}, "O7": {"Vzz_1e21_V_per_m2": 14.9, "asymmetry": 0.28, "isotope": "17O", "quadrupole_coupling_size_MHz": 9.21, "highest_NQR_line_MHz": 2.72}}}, "ground_state": {"method": "r²SCAN", "program": "dft", "energy_above_hull_meV_per_atom": 0, "magnetic_order": "none"}, "notes_on_the_results": {"notes": ["By Löwdin's projections, As1's p orbital along the axis of Vzz holds 0.67 electrons, and the two across it 0.66 each on average; As2's p orbital along the axis of Vzz holds 0.67 electrons, and the two across it 0.66 each on average. These counts move charge from anions to cations, so they compare only between sites with like neighbours, and to about 0.03 electron. In our tests an imbalance of under 0.2 electron followed the gradient poorly.", "Where the asymmetry is near 1, Vzz's sign and axis say little."]}, "run_times": {"this_property": ["r²SCAN single point with electric field gradients (22 atoms, 120 k-points): 18 s on 16 vCPUs (Intel Xeon).", "r²SCAN single point (22 atoms, 120 k-points): 31 s on 16 vCPUs (Intel Xeon).", "Together these used 13 vCPU-minutes."]}}